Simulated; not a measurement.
{"formula": "Ba5Ru2O9Br2", "space_group": "P6_3/mmc", "property": "band gap and magnetic moments under pressure", "method": {"name": "r²SCAN, from cells of slightly less and more volume with the shape and atoms relaxed, at 0 K", "program": "dft", "known_error": "In our tests of r²SCAN on nine mostly stiff crystals without moments, the gap's dE/d ln V was on average 1.0 eV from the measured one and its dE/dP 7 meV per GPa, though a soft crystal's error per GPa can be many times that, and those tests say nothing of a magnet's slopes."}, "notes": ["The remaining notes are on the crystal's structure and ground state.", "r²SCAN can choose the wrong magnetic order, or give one to a crystal that really has none."], "caution": "Some of these results are doubtful; see the notes after them.", "values": {"gap_slope_with_pressure_meV_per_GPa": -10.9, "gap_slope_with_log_volume_eV": 0.55, "least_direct_gap_slope_with_log_volume_eV": 0.52, "log_moment_slope_with_log_volume": 0.11, "hydrostatic_bulk_modulus_GPa": 50.9}, "structure": {"cell": {"a": 5.847, "c": 25.781}, "sites": [["Ba", "2c", "1/3", "2/3", 0.25], ["Ba", "4f", "1/3", "2/3", 0.0873], ["Ba", "4f", "1/3", "2/3", 0.6735], ["Ru", "4e", 0, 0, 0.1955], ["O", "6h", 0.8493, 0.6986, 0.25], ["O", "12k", 0.1598, 0.3196, 0.1588], ["Br", "4f", "1/3", "2/3", 0.546]], "relaxed_in": "r²SCAN", "starting_structure": "a calculated one from the Materials Project"}, "ground_state": {"method": "r²SCAN", "program": "dft", "energy_above_hull_meV_per_atom": 0, "band_gap_eV": 1.52, "magnetic_order": "antiferromagnetic"}, "notes_on_the_results": {"notes": ["With 2% less and more volume (steps of 0.02 in ln V), and the shape and atoms relaxed, in the same magnetic order, the pressure changes by +1.10 and −0.94 GPa, which is a bulk modulus of 50.9 GPa. Each 1% of volume changes a by 0.29% and c by 0.42%.", "The r²SCAN gap changes by −11 meV when squeezed and by +11 meV when stretched, so dE/d ln V is 0.55 eV and dE/dP is −10.9 meV per GPa.", "The least direct gap changes by −11 meV when squeezed and by +10 meV when stretched, so its dE/d ln V is 0.52 eV and its dE/dP is −10.2 meV per GPa.", "The integral of the spin density's size, which is 0.32 μB per atom, changes by −0.22% when squeezed and by +0.20% when stretched, so d ln m/d ln V is 0.11.", "A slope of under 1 eV in the volume is within the method's error, so even its sign is unsure.", "The remaining notes are on the crystal's structure and ground state.", "Without a U, the gap in r²SCAN of a compound with moments on an open d shell can be several times too narrow.", "The ground state leaves out spin–orbit coupling, which is strong on Ru, and can change or remove the moments, and with them the order and any gap."]}, "run_times": {"this_property": ["r²SCAN relaxation in a fixed cell, 8 runs (72 atoms, 30 k-points, spin-polarised): from 88 s (3 steps) to 2.4 min (5 steps) on 16 vCPUs, summing to 16 min.", "r²SCAN single point with band energies, 3 runs (72 atoms, 30 k-points, bands at 33 k-points, spin-polarised): 2.0 to 2.5 min each on 16 vCPUs (AMD EPYC), summing to 6.9 min.", "Together these used 6.1 vCPU-hours."]}}